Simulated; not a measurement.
{"formula": "CaPtF6", "space_group": "R-3", "property": "orbital make-up of the electronic states", "method": {"name": "r²SCAN, with Löwdin's projections of the states", "program": "our DFT code", "known_error": "In our tests on 61 crystals, our DFT code and VASP agreed within 0.05 eV on a centre and 1 point on a share nine times in ten, but another choice of orbitals often changes a share by 10 to 60% of itself, and typically moves a centre by 0.1 eV, or by 0.3 for an early metal's d and 0.7 for a metal's p."}, "notes": ["Our DFT code projects the states on free atoms' orbitals, made orthogonal by Löwdin's method, and our own script averages over energy, so counts and shares are approximate.", "A shell's centre is the mean energy of the middle 80% of its filled states, over all its element's atoms, and its marks are the means around their 10% and 90% points. Its count includes its share of the bonds, so a formally empty shell has one too.", "What a shell has below the lowest energy that is counted, as in the 2s bands of N, O and F, is left out, so its count can be short.", "Energies are from the valence-band top, and states are counted down to −12 eV. A shell may have gaps between its marks, so its centre is a mean and needn't be a level. Weight in a distant band can pull a mark far out, and the centre too.", "The shares of the highest filled and the lowest empty state are means over any states that are degenerate with them. Those within 0.3 eV can differ, since a flatter band nearby can outweigh that state.", "The rest of the states lies in shells that aren't named, such as most elements' outer s, or in no orbital, as between the atoms. Most metals' empty p shells aren't projected on, so their neighbours' counts and shares take in part of that weight.", "The empty d shell of Ca is projected on for the shares, and not for the counts.", "The d shell of Ca is wide enough to take in part of the neighbours' states, so its weight in the filled states can be too high.", "These states are calculated without spin–orbit coupling, which would split Pt 5d.", "The remaining notes are on the crystal's structure and ground state.", "In our tests on compounds of Rh, Ir, Pd, Pt or Au with oxygen or a halogen, the gap in r²SCAN was typically 30 to 50% narrower than HSE06's, which may itself be too wide.", "With spin–orbit coupling a gap in r²SCAN is usually too narrow, so it needn't be nearer the real one than the gap without."], "values": {"filled_shells": {"Pt 5d": {"electrons_per_atom": 7.3, "centre_eV": -3.08, "lower_mark_eV": -6.3, "upper_mark_eV": -0.1}, "F 2p": {"electrons_per_atom": 5.6, "centre_eV": -3.35, "lower_mark_eV": -5.7, "upper_mark_eV": -1.5}}, "shares_within_0.3_eV_of_the_valence_band_top_percent": {"Pt 5d": 54, "F 2p": 43, "Ca 3d": 1, "the rest": 1}, "shares_within_0.3_eV_of_the_conduction_band_bottom_percent": {"Pt 5d": 55, "F 2p": 37, "Ca 3d": 2, "the rest": 6}, "shares_of_the_highest_filled_state_percent": {"Pt 5d": 52, "F 2p": 47, "the rest": 1}, "shares_of_the_lowest_empty_state_percent": {"Pt 5d": 55, "F 2p": 33, "Ca 3d": 5, "the rest": 7}}, "structure": {"cell": {"a": 5.227, "c": 14.859}, "sites": [["Ca", "3a", 0, 0, 0], ["Pt", "3b", 0, 0, 0.5], ["F", "18f", 0.0328, 0.3677, 0.2437]], "relaxed_in": "r²SCAN", "starting_structure": "a measured one from the Crystallography Open Database"}, "ground_state": {"method": "r²SCAN", "program": "our DFT code", "energy_above_hull_meV_per_atom": 0, "magnetic_order": "none"}, "run_times": {"this_property": ["Our DFT code, r²SCAN single point with density of states, 2 runs (8 atoms, 6×6×6 k-mesh, 13×13×13 k-mesh for the density of states): 7 s each on 16 vCPUs (AMD EPYC).", "Of these, the runs added for the analysis of the shells used 1.9 vCPU-minutes.", "Of these, the runs added for the analysis of the band edges used 1.9 vCPU-minutes."]}}